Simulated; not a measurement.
{"formula": "Ba2CuO2F", "space_group": "R-3m", "property": "effective masses", "method": {"name": "r²SCAN without spin–orbit coupling or phonons, as the bare bands' conductivity masses, averaged over each edge's carriers at 300 K", "program": "The DFT code and BoltzTraP2 26.3.1", "known_error": "We have no test on bands as narrow as its holes', whose masses depend strongly on the functional, and whose real carriers often hop as small polarons, while in our tests the electrons' masses of 12 semiconductors were 8% off HSE06's."}, "notes": ["A carrier's mass is the harmonic mean over directions.", "The distance to the next band is the least at one k-point, among the states within 0.1 eV of the edge.", "Values are capped at 50 mₑ. A heavier mass is only rough, and the interpolation's noise can make it far too light.", "Coordinates of k are in the reciprocal axes of the conventional cell.", "The remaining notes are on the crystal's structure and ground state.", "r²SCAN binds monovalent Cu in oxides too weakly against divalent Cu and the metal, by about 0.1 eV for each Cu atom in our test against measurement. So it makes Cu₂O unstable against CuO and Cu, though the real one is stable.", "r²SCAN puts Cu's and Ag's filled d levels too high, so such a compound's gap is typically 0.8 to 1.5 eV too narrow, and can close."], "values": {"electron_mass_mₑ": 1.1, "electron_masses_by_direction_mₑ": {"in the ab plane": 1.0, "along c": 1.6}, "electron_density_of_states_mass_mₑ": 3.5, "effective_density_of_conduction_states_at_300_K_per_cm3": 1.7e+20, "conduction_bottom_at": "zone-boundary point k = (0, 0.5, 1)", "distance_to_the_next_conduction_band_eV": 1.36, "hole_mass_mₑ": 13, "hole_masses_by_direction_mₑ": {"in the ab plane": 8.9, "along c": "over 50"}, "hole_density_of_states_mass_mₑ": 24, "effective_density_of_valence_states_at_300_K_per_cm3": 3e+21, "valence_top_at": "zone-boundary point k = (0.5, 0, 0.5)", "distance_to_the_next_valence_band_eV": 0.0}, "structure": {"cell": {"a": 4.224, "c": 25.057}, "sites": [["Ba", "6c", 0, 0, 0.2329], ["Cu", "3a", 0, 0, 0], ["O", "6c", 0, 0, 0.0714], ["F", "3b", 0, 0, 0.5]], "relaxed_in": "r²SCAN", "starting_structure": "a calculated one, made by putting other elements into a structure from the Materials Project or the Crystallography Open Database and relaxing it with the learned potential PET-OMat"}, "ground_state": {"method": "r²SCAN", "program": "dft", "energy_above_hull_meV_per_atom": 23, "magnetic_order": "none"}, "notes_on_the_results": {"notes": ["Holes, whose edge lies at the zone-boundary point k = (0.5, 0, 0.5): 8.89 mₑ in the ab plane and 110 along c, with a harmonic mean of 12.8. Their density-of-states mass, with all bands and valleys, is 24.1 mₑ. At the edge's own wavevector, the next band lies 0.12 eV lower. Among the states within 0.1 eV of the edge, that vertical distance falls to zero."]}, "run_times": {"this_property": ["r²SCAN single point with band energies, 3 runs (6 atoms, 100 k-points): from 18 s to 20 s (both of those: bands at 256 k-points) on 4 vCPUs (AMD EPYC), summing to 57 s.", "r²SCAN single point with band energies, 2 runs (6 atoms, 100 k-points, bands at 320 k-points): 8 to 13 s each on 16 vCPUs (AMD EPYC).", "BoltzTraP2, band interpolation and Boltzmann transport (6 atoms, 3 bands, 534 irreducible k-points): 8 s on 4 vCPUs (AMD EPYC).", "Together these used 9.9 vCPU-minutes."]}}